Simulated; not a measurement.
{"formula": "MnNi3", "space_group": "Cmmm", "property": "orbital make-up of the electronic states", "method": {"name": "r²SCAN, with Löwdin's projections of the states", "program": "our DFT code", "known_error": "In our tests on 61 crystals, our DFT code and VASP agreed within 0.05 eV on a centre and 1 point on a share nine times in ten, but another choice of orbitals often changes a share by 10 to 60% of itself, and typically moves a centre by 0.1 eV, or by 0.3 for an early metal's d and 0.7 for a metal's p."}, "notes": ["Our DFT code projects the states on free atoms' orbitals, made orthogonal by Löwdin's method, and our own script averages over energy, so counts and shares are approximate.", "A shell's centre is the mean energy of the middle 80% of its filled states, over all its element's atoms, and its marks are the means around their 10% and 90% points. Its count includes its share of the bonds, so a formally empty shell has one too.", "Energies are from the Fermi level, and states are counted down to −12 eV. A shell may have gaps between its marks, so its centre is a mean and needn't be a level. Weight in a distant band can pull a mark far out, and the centre too.", "Densities of states are of both spins, and are converged to about 5%, except beside narrow peaks and in dips. Those at the Fermi level are averaged over about 0.1 eV, so beside a steep edge they take in its tail.", "The rest of the states lies in shells that aren't named, such as most elements' outer s, or in no orbital, as between the atoms. Most metals' empty p shells aren't projected on, so their neighbours' counts and shares take in part of that weight.", "The remaining notes are on the crystal's structure and ground state.", "r²SCAN can give a metal moments that are too large, or that the real one lacks, and can choose the wrong order."], "structure": {"cell": {"a": 5.053, "b": 6.897, "c": 2.586}, "sites": [["Mn", "2a", 0, 0, 0], ["Ni", "2b", 0.5, 0, 0], ["Ni", "4f", 0.25, 0.25, 0.5]], "relaxed_in": "r²SCAN", "starting_structure": "a calculated one from the Alexandria database"}, "values": {"filled_shells": {"Mn 3d": {"electrons_per_atom": 5.7, "centre_eV": -2.62, "lower_mark_eV": -4.7, "upper_mark_eV": -0.8}, "Ni 3d": {"electrons_per_atom": 8.8, "centre_eV": -2.2, "lower_mark_eV": -4.1, "upper_mark_eV": -0.8}}, "states_at_the_fermi_level_per_eV_per_atom": 0.68, "mean_states_per_eV_per_atom_in_ranges_from_the_fermi_level": {"−1.5 to 0 eV": 1.76, "−0.3 to 0 eV": 0.74, "0 to 0.3 eV": 0.68, "0 to 1.5 eV": 0.58}, "shares_at_the_fermi_level_percent": {"Ni 3d": 77, "Mn 3d": 9, "the rest": 14}, "states_at_the_fermi_level_per_eV_per_atom_of_its_element": {"Mn 3d": 0.24, "Ni 3d": 0.7}}, "ground_state": {"method": "r²SCAN", "program": "our DFT code", "energy_above_hull_meV_per_atom": 92, "magnetic_order": "ferromagnetic"}, "notes_on_the_results": {"notes": ["Within 1.5 eV of the Fermi level the density of states, per eV and atom and averaged over about 0.1 eV, is highest (2.88) at −1.25 eV. Within 1.5 eV of the Fermi level it is lowest (0.37) at the upper end of that range.", "The remaining notes are on the crystal's structure and ground state.", "The crystal lies 92 meV per atom above another structure of this formula, a measured one (COD 1523338) in space group Pm-3m."]}, "run_times": {"this_property": ["Our DFT code, r²SCAN single point with density of states (4 atoms, 1,134 k-points, 6,400-point k-mesh for the density of states, spin-polarised): 16 s on 16 vCPUs (AMD EPYC)."]}}